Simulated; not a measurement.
{"formula": "Y4Al2P", "space_group": "C2/m", "property": "Bader charges", "method": {"name": "r²SCAN, with Bader's analysis of the density", "program": "our DFT code", "known_error": "In our tests on over 100 crystals, our DFT code's and VASP's mean charges of an element differed by 0.01 e in the median, and by about 0.3 e at most, in perchlorates, where our DFT code's match a calculation with all the electrons."}, "notes": ["A Bader charge is not an oxidation state: in a salt it's usually smaller, and in an alloy it also counts how the atoms share the space.", "Our own script averages the atoms' charges, and gives any maximum of the density on a bond between two like atoms of a non-metal or metalloid to those atoms.", "Electrons between the atoms, as in an electride, count as an atom's unless the density has a maximum there."], "caution": "The crystal's structure or ground state is in some doubt; see the notes after the results.", "values": {"mean_charges_e": {"Y": 1.47, "Al": -1.85, "P": -2.19}, "mean_basin_volumes_Å3": {"Y": 19.2, "Al": 37.0, "P": 31.4}}, "structure": {"cell": {"a": 12.103, "b": 4.152, "c": 8.711, "beta": 123.58}, "sites": [["Y", "4i", 0.0884, 0, 0.3667], ["Y", "4i", 0.3261, 0, 0.9178], ["Al", "4i", 0.3786, 0, 0.3431], ["P", "2a", 0, 0, 0]], "relaxed_in": "r²SCAN", "starting_structure": "a calculated one from the Alexandria database"}, "ground_state": {"method": "r²SCAN", "program": "our DFT code", "energy_above_hull_meV_per_atom": 66, "magnetic_order": "ferromagnetic", "kind_of_order_is_decided_in_this_method": false}, "notes_on_the_results": {"notes": ["The remaining notes are on the crystal's structure and ground state.", "The magnetic order is undecided, since a rougher run with opposed spins, which are slight within the atomic spheres, ended near or below parallel spins and wasn't followed up. DFT often gives a metal weak moments that the real one lacks, so this one's may not be real."]}, "run_times": {"this_property": ["Our DFT code, r²SCAN single point with Bader charges, 2 runs (7 atoms, 480 k-points, spin-polarised): 24 to 36 s each on 16 vCPUs (AMD EPYC)."]}}